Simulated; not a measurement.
{"property": "XPS core-level shifts at a defect", "host": "α-quartz SiO₂", "formula": "SiO2", "space_group": "P3_221", "defect": "Mg on a site of Si next to S on a site of O", "symbol": "Mg_Si–S_O(-2)", "charge": -2, "series": ["Core-level shifts of Mg in α-quartz SiO₂", "Core-level shifts of S in α-quartz SiO₂", "Core-level shifts of the host's atoms around a guest on a site of Si next to S on a site of O in α-quartz SiO₂"], "method": "Every value is calculated by DFT, and not measured, in the plane-wave PAW program VASP 6.6.1. The cell has 144 sites, on a lattice from r²SCAN in our DFT code, with one mean-value k-point, a cutoff of 410 eV and the PAW files Mg_GW, O, S_GW and Si_GW. The start is the lowest state of this charge in an earlier search of many sites, shapes and spins, in r²SCAN and HSE06. Its relaxation is in the meta-GGA r²SCAN, as a closed shell. That state's bonds, charges and core levels are used to choose at most three atoms, within 5.5 Å of the defect. On that structure, r²SCAN, the screened hybrid HSE06 and the GGA PBEsol give each one's binding energy as the difference of two total energies (ΔSCF), without and with a whole core hole. Its electron leaves the cell, the valence electrons relax, and the atoms and the other core electrons are held. The hole has no spin, and there is no spin–orbit coupling. Such an energy holds a constant of the PAW file, so only its shift is given, from a reference in the same supercell. Our own code aligns each cell with the perfect one by its far atoms' core levels, and takes out the potential of a charged defect's images, as Kumagai and Oba's point charges (Phys. Rev. B 89, 195205) in the crystal's calculated static permittivity. Bader charges are from critic2, with the smooth valence density summed in the whole density's basins, so they can differ from all-electron ones. The warm-ups start from neutral atoms' density, which in a charged cell draws a harmless warning from VASP's mixer (BRMIX).", "definitions": "A positive shift is to a higher binding energy. It's that between two peaks of one sample, with one Fermi level, in the limit of few defects. A defect that moves the Fermi level also moves all the peaks together, which isn't counted. A charged defect's own potential is counted, with no screening by free carriers or by a nearby defect of the other sign. The initial-state part is from the Kohn–Sham core level in the ground state, and the screening part is the rest, which is negative where the electrons screen the hole better than at the reference. The final state is the one that an SCF with a closed shell reached, and there are no satellites, widths or intensities. Few atoms lie beside a dilute defect, so a shift doesn't show that its peak could be seen. A small v is a vacancy.", "lab_check": "This method missed its lab check, whose mark was a mean miss of 25%. On 36 shifts of a host's atom with one or two known bonds changed, r²SCAN's mean miss was 0.63 eV, or 56% of the measured shifts' mean size (59% in HSE06 and 52% in PBEsol). Of the 34 that were measured at 0.3 eV or more, it gave 33 the right sign and 1 almost no shift, but it gave the smaller shift of Si–H in silicon the wrong sign. All are lines of O, C, Si, Ge or As, so no metal's line was checked, and none was measured at a lone defect in a bulk crystal. They are of the same bond at a surface, at an interface or in a film, where its strain, screening and charge differ. Our shift was too large in 13 of the 14 where our defect was charged (mostly O–H), and too small in 15 of the 22 where it was neutral. On 6 shifts between two forms of a guest, mostly in heavily doped or implanted samples, r²SCAN's mean miss was 2.55 eV (89%), with every sign right. Most of that miss is from two shifts in SiO₂ between forms of opposite charge, which it made about 2.5 times too large.", "known_error": "In our tests in r²SCAN, a cell about twice as large moved 35 shifts at 16 charged defects by a mean 0.02 eV (1.5% of their mean size) and at most 0.08, and 12 shifts at 6 neutral ones by a mean 0.04 eV (6%) and at most 0.15, at a deep defect in silicon. A cutoff of 600 eV with harder PAW files for the light elements moved 20 shifts by a mean 0.01 eV (0.7%). Like atoms' core levels in the perfect cells differ by up to 0.04 eV, and mostly by under 0.01, so a shift of under 0.1 eV means little. Searching 61 defects again, with three times the random moves, found a lower state at 7 of their 183 stable charges (4%).", "notes": ["In our test on one pair of gas molecules, the frozen core of this PAW file for Mg made the Mg 2p shift 13% larger than all-electron ΔSCF's in PySCF.", "In our tests on a few gas molecules, the frozen core of this PAW file for S made S 2p shifts about 6% larger than all-electron ΔSCF's in PySCF."], "lines": [{"line": "Mg 2p", "atom": "Mg1", "which": "the defect's own Mg", "neighbours_in_r²SCAN": "3 O at 1.86 to 1.89 Å and 1 S at 2.37 Å", "Bader_charge_in_r²SCAN_e": 1.65, "against": "the line of Mg_Si(-2) in the same crystal", "shift_eV": {"r²SCAN": 0.32, "HSE06": 0.31, "PBEsol": 0.29}, "agreement_between_methods": "The three methods agree on the sign. They span 0.03 eV, or 10% of their mean size.", "parts_in_r²SCAN_eV": {"initial_state": 0.53, "screening": -0.21}, "alignment_and_images_included_in_r²SCAN_eV": 0.1, "reference_sites_in_r²SCAN": [{"neighbours": "4 O at 1.89 to 1.90 Å", "Bader_charge_e": 1.66}]}, {"line": "S 2p", "atom": "S2", "which": "the defect's own S", "neighbours_in_r²SCAN": "1 Si at 2.00 Å and 1 Mg at 2.37 Å", "Bader_charge_in_r²SCAN_e": -1.42, "against": "the line of S_O(0) in the same crystal", "shift_eV": {"r²SCAN": -3.28, "HSE06": -3.32, "PBEsol": -3.18}, "agreement_between_methods": "The three methods agree on the sign. They span 0.14 eV, or 4% of their mean size.", "parts_in_r²SCAN_eV": {"initial_state": -3.22, "screening": -0.06}, "alignment_and_images_included_in_r²SCAN_eV": -1.47, "reference_sites_in_r²SCAN": [{"neighbours": "2 Si at 2.07 to 2.08 Å", "Bader_charge_e": -1.39}]}, {"line": "O 1s", "atom": "O5", "which": "the O whose bonds the defect changes most, or one of several such, which is on or near a site of its own, 1.9 Å from the nearest part of the defect", "neighbours_in_r²SCAN": "1 Si at 1.56 Å and 1 Mg at 1.89 Å", "Bader_charge_in_r²SCAN_e": -1.58, "against": "the line of O in the perfect crystal", "shift_eV": {"r²SCAN": -4.22, "HSE06": -4.25, "PBEsol": -4.1}, "agreement_between_methods": "The three methods agree on the sign. They span 0.15 eV, or 4% of their mean size.", "parts_in_r²SCAN_eV": {"initial_state": -3.9, "screening": -0.32}, "alignment_and_images_included_in_r²SCAN_eV": -1.37, "reference_sites_in_r²SCAN": [{"neighbours": "2 Si at 1.61 to 1.62 Å", "Bader_charge_e": -1.62}]}], "structure_in_r²SCAN": {"shape": "One Mg lies 0.44 Å from a 4-fold site of Si, with 3 O at 1.86 to 1.89 Å and 1 S at 2.37 Å. One S lies 0.65 Å from a 2-fold site of O, with 1 Si at 2.00 Å and 1 Mg at 2.37 Å. Those two atoms are 2.37 Å apart.", "largest_force_eV_per_Å": 0.03, "triplet_above_the_closed_shell_at_this_structure_and_k_point_eV": 5.12, "nearest_and_most_shifted_atoms": {"columns": "atom, x, y and z (Å from the defect's middle), Bader charge (e), and initial-state shift (eV; Mg 2p, O 1s, S 2p and Si 2p) from its own site in the perfect crystal, or for one of the defect's own atoms from its reference", "rows": ["Mg1 0.532 0.681 -0.813 +1.65 +0.53", "S2 -0.532 -0.681 0.813 -1.42 -3.22", "O3 -0.374 2.272 -1.150 -1.59 -3.79", "O4 2.234 0.820 -0.051 -1.59 -3.86", "O5 0.433 -0.526 -2.261 -1.58 -3.90", "Si6 -2.309 0.105 1.267 +3.08 -2.16", "O7 -3.266 -1.081 1.856 -1.63 -1.75", "O8 2.296 -1.243 1.793 -1.62 -1.78", "Si9 -1.288 2.561 -2.379 +3.20 -2.43", "Si10 1.336 -1.841 2.942 +3.23 -1.41", "O11 -2.271 1.277 2.417 -1.63 -1.69", "O12 0.458 -3.106 2.425 -1.63 -1.40", "O13 0.417 -0.786 3.745 -1.62 -1.53", "Si14 1.299 -1.791 -2.525 +3.20 -2.48", "O15 -3.187 0.737 0.036 -1.62 -1.75", "O16 -0.744 -3.727 0.108 -1.62 -1.33", "Si17 2.903 0.154 1.190 +3.20 -2.46"]}, "references": {"Mg_Si(-2)": "One Mg lies on a 4-fold site of Si, with 4 O at 1.89 to 1.90 Å.", "S_O(0)": "One S lies 0.62 Å from a 2-fold site of O, with 2 Si at 2.07 to 2.08 Å."}, "primitive_cell_Å": ["4.9192 0.0000 0.0000", "-2.4596 4.2602 0.0000", "0.0000 0.0000 5.4160"], "supercell_matrix": [[-2, 1, 0], [-2, -3, 0], [2, 1, 2]], "nearest_image_Å": 13}, "run_times": ["r²SCAN relaxation in VASP, with core levels and a triplet's single point, 3 runs (144 atoms): 902 to 1,384 s each on 16 vCPUs (AMD EPYC).", "r²SCAN relaxation of the perfect cell in VASP, with core levels and Bader charges (144 atoms): 271 s on 16 vCPUs (Intel Xeon).", "r²SCAN single point in VASP, and its Bader charges in critic2, 4 runs (144 atoms): 145 to 199 s each on 16 vCPUs (AMD EPYC, Intel Xeon).", "r²SCAN single points without a core hole and with each, in VASP, from a semilocal warm-up, 4 runs (144 atoms): 248 to 1,180 s each on 16 vCPUs (AMD EPYC).", "HSE06 single point without a core hole, in VASP, from a semilocal warm-up, 4 runs (144 atoms): 608 to 944 s each on 16 vCPUs (AMD EPYC).", "HSE06 single point with a core hole, in VASP, from a semilocal warm-up, 6 runs (144 atoms): 463 to 1,157 s each on 16 vCPUs (AMD EPYC, Intel Xeon).", "PBEsol single points without a core hole and with each, in VASP, from a semilocal warm-up, 4 runs (144 atoms): 157 to 369 s each on 16 vCPUs (AMD EPYC, Intel Xeon).", "PBEsol single point without a core hole, in VASP, from a semilocal warm-up (144 atoms): 74 s on 16 vCPUs (Intel Xeon)."]}